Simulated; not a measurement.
{"material": "amorphous SiO₂/largely crystalline HfO₂ with an oxide layer of 75% Sr and 25% Zr", "family": "dipole layers between amorphous silica and largely crystalline hafnia", "design": {"dopant": "Sr", "codopant": "Zr", "share": 25}, "added_cations_1e14_per_cm2": {"Sr": 5.44, "Zr": 1.81}, "method": "Learned potentials made this structure. NEP89 quenched the two films, and PET-MAD relaxed them, and then, with every mass set to 25 u, melted the middle of the stack at 5000 K, held it at 3200 K for 4.5 ps, cooled it to 1400 K in 9 ps and then to 100 K, and relaxed it. r²SCAN at 500 eV (PAW, Γ point, dipole correction) then relaxed it for up to 12 steps, towards 0.12 eV/Å. Atoms tagged 0 stayed where the potentials put them, and those tagged 2 moved as one body. The undoped stacks' and crystalline oxides' values were calculated beforehand in the DFT code, with the same PAW files. A threshold shift is the vacuum step of a blank, which is the same stack with a layer of HfO₂, less this stack's.", "check_against_measurements": "This method missed its check: for six elements, differences between mean shifts were 0.32 V off, where 0.25 was allowed and predicting no change gives 0.44. That supports a large change's direction, and not its size. The other quantities are unchecked. Measured with Sr alone, in other stacks: the most negative of five caps of unknown dose (Kirsch et al., Applied Physics Letters, 2008), whose shifts were 0.25 to 0.6 V in size (Sivasubramani et al., VLSI Symposium 2007). No measured shift was compared for Zr.", "limits": "There is no silicon channel, gate metal or fixed charge, and the layer was put at the interface by hand. The potentials have no explicit long-range electrostatics. PET-MAD's energies favour large dipoles more than r²SCAN's do, so it probably exaggerates differences between layers. The slab's free faces can set its gap. The melt's height is fixed by an assumed volume for each oxide, which the added thickness mostly repeats.", "note": "This is one small glass. Its step scatters from glass to glass by 0.6 to 1.2 V, depending on the layer, so only the mean of many is a prediction. A state's shares are as the DFT code divides it among the atoms, and another division would give other shares.", "zero_of_the_shifts": "The blank only adds HfO₂ to HfO₂, which should shift nothing, yet its vacuum step lies 0.26 ± 0.05 V from that of the stack with no layer, for an unknown cause. So the zero of these shifts is unsure by about that much, and those from the blank were mostly more negative than the measured ones.", "threshold_shift_of_all_cells_V": {"mean": -1.057, "standard_error": 0.075, "cells": 128, "mean_from_the_stack_with_no_layer": -0.793}, "r2SCAN": {"vacuum_step_hafnia_less_silica_eV": -0.789, "slab_gap_eV": 4.227, "highest_filled_state_shares": {"O": 0.95, "Si": 0.0, "Hf": 0.04, "Sr": 0.0, "Zr": 0.01}, "lowest_empty_state_shares": {"O": 0.48, "Si": 0.0, "Hf": 0.42, "Sr": 0.01, "Zr": 0.1}, "threshold_shift_V": -0.58, "largest_force_left_eV_per_angstrom": 0.109, "dopants": {"Sr": {"effective_coordination_number": 5.76, "oxygen_bond_angstrom": 2.539, "share_of_its_oxygens_on_Si": 0.55, "share_of_its_oxygens_on_Hf": 0.59}, "Zr": {"effective_coordination_number": 5.52, "oxygen_bond_angstrom": 2.098, "share_of_its_oxygens_on_Si": 0.08, "share_of_its_oxygens_on_Hf": 0.92}}, "Si_O_Si_bridges": 43, "oxygens_on_one_Si": 10, "O_O_bonds": 0}, "structure_from_the_learned_potentials": {"cell_angstrom": [10.5, 10.5, 29.0], "elements": "O O Si O O O O Si Si O O Si O O O Si O O Si Si Si O O Si O O O Si O O Si Si O O O O O Si Si O O O Si Si O O Si O O Si O O O O O O O O O Si O Si Si O O O O Si Si O O Si Hf O O O Hf Hf O O O Hf O Hf O Hf Hf O O Hf Hf O O O O Hf O O O O Hf Hf O Hf Hf O O O O O O O O O Hf Hf Hf Hf O O O O O Hf O O Hf O O O O Hf O O O Hf Hf O O O Hf O O O O Sr O Sr O Zr O O O Sr O Sr O Sr O Sr O Zr", "tags": "100010111010110001101101111100110011101101010001000101011110010100001000112212121111212222222122211212122112112211121222122111111112122211221221111111111111111111", "positions_angstrom": [[9.996, 1.533, 11.645], [0.514, 7.755, 8.187], [7.578, 5.099, 6.225], [5.448, 2.96, 7.58], [10.307, 9.621, 10.812], [6.96, 9.418, 6.008], [8.056, 5.283, 11.518], [8.479, 1.379, 12.379], [2.688, 0.492, 9.649], [1.35, 4.02, 5.641], [2.381, 7.981, 14.603], [0.034, 3.964, 6.625], [1.278, 1.268, 9.915], [3.867, 7.881, 10.683], [3.249, 5.728, 5.871], [6.077, 6.374, 8.479], [7.47, 6.648, 5.652], [9.958, 6.028, 9.978], [10.265, 0.658, 10.281], [3.808, 7.034, 6.635], [4.976, 3.133, 11.174], [5.861, 2.014, 10.396], [5.039, 7.69, 5.807], [0.132, 8.53, 11.985], [9.274, 4.68, 15.309], [7.845, 0.702, 10.957], [4.239, 3.877, 9.897], [6.499, 5.761, 11.49], [6.71, 7.757, 7.912], [0.316, 5.029, 7.817], [6.502, 0.573, 10.019], [0.804, 8.425, 14.866], [4.504, 6.445, 8.009], [2.979, 3.756, 7.712], [9.77, 1.895, 15.316], [3.214, 10.43, 11.064], [10.444, 4.84, 12.4], [4.164, 3.02, 8.536], [9.54, 5.869, 11.541], [0.654, 9.436, 16.129], [4.05, 3.232, 5.388], [2.007, 6.13, 9.596], [5.555, 2.891, 5.973], [3.763, 8.919, 14.585], [9.461, 0.794, 8.819], [3.743, 1.508, 8.945], [9.966, 0.881, 7.29], [5.689, 9.814, 10.693], [0.534, 10.145, 6.977], [2.902, 4.169, 6.121], [2.411, 9.718, 8.717], [6.104, 6.249, 10.039], [6.595, 4.036, 5.461], [5.855, 4.284, 11.87], [0.008, 2.388, 7.013], [4.438, 9.103, 13.016], [6.266, 6.738, 12.683], [1.474, 7.794, 11.555], [9.442, 7.414, 12.111], [0.559, 6.25, 8.828], [9.084, 4.483, 6.06], [4.306, 9.261, 11.393], [1.488, 8.949, 7.631], [3.017, 5.645, 11.973], [8.576, 0.774, 6.48], [6.12, 1.372, 5.798], [6.996, 5.216, 7.761], [7.029, 0.372, 6.734], [2.66, 6.814, 10.997], [2.605, 8.134, 6.745], [6.599, 0.377, 8.359], [6.583, 7.89, 6.288], [3.654, 0.426, 19.406], [2.942, 9.075, 19.948], [6.473, 5.674, 23.603], [1.554, 0.426, 21.797], [3.78, 3.948, 19.057], [2.665, 9.173, 22.079], [7.225, 5.192, 17.329], [9.331, 3.925, 21.599], [6.253, 2.492, 15.17], [10.18, 3.48, 14.115], [7.581, 2.662, 17.333], [0.635, 3.733, 19.504], [4.03, 2.176, 23.568], [9.356, 0.547, 19.489], [0.078, 0.423, 23.185], [4.084, 0.427, 21.603], [9.279, 2.176, 23.559], [2.668, 2.176, 22.088], [7.915, 5.674, 22.076], [9.278, 5.679, 23.555], [6.474, 9.169, 23.604], [2.903, 2.263, 19.952], [1.222, 2.174, 23.612], [5.329, 0.421, 23.188], [4.081, 3.923, 21.604], [6.793, 10.088, 16.034], [8.144, 2.152, 20.001], [6.8, 3.922, 21.797], [5.912, 6.769, 16.706], [5.328, 7.421, 23.182], [9.676, 4.405, 18.475], [5.329, 3.922, 23.189], [7.916, 2.173, 22.081], [7.523, 6.902, 15.359], [0.298, 1.861, 19.105], [1.551, 3.924, 21.798], [5.75, 3.595, 19.021], [0.045, 7.053, 15.266], [9.328, 7.423, 21.592], [6.801, 0.423, 21.794], [8.009, 5.807, 19.974], [2.775, 5.552, 20.01], [5.802, 3.601, 16.825], [0.076, 3.924, 23.187], [9.054, 6.293, 16.491], [2.665, 5.676, 22.082], [1.22, 5.677, 23.606], [9.332, 0.428, 21.597], [1.605, 3.375, 14.605], [4.079, 7.422, 21.598], [6.473, 2.17, 23.608], [1.236, 8.894, 17.969], [5.431, 0.389, 18.695], [7.789, 7.722, 17.748], [6.797, 9.646, 17.976], [5.337, 8.133, 18.252], [8.567, 0.266, 17.703], [3.877, 2.555, 12.148], [2.338, 0.086, 17.978], [0.076, 7.424, 23.179], [10.441, 9.261, 19.463], [1.548, 7.424, 21.787], [4.031, 9.172, 23.554], [7.915, 9.173, 22.074], [7.768, 3.923, 19.039], [8.418, 2.863, 13.03], [6.799, 7.423, 21.786], [1.222, 9.171, 23.604], [8.972, 7.573, 19.432], [9.28, 9.175, 23.549], [4.029, 5.677, 23.559], [2.527, 7.443, 17.772], [4.852, 7.996, 15.384], [1.895, 3.75, 11.298], [3.957, 2.934, 17.17], [6.96, 8.705, 13.824], [3.411, 10.382, 15.07], [7.889, 1.306, 15.784], [1.864, 4.048, 18.065], [0.263, 9.138, 13.487], [10.289, 7.109, 18.014], [7.049, 4.746, 14.06], [7.898, 9.306, 19.896], [1.333, 1.799, 16.664], [5.174, 5.137, 15.606], [3.905, 2.044, 14.448], [4.518, 5.68, 18.04], [2.618, 5.584, 15.951], [8.07, 0.397, 13.585], [3.813, 7.245, 19.272]]}, "structure_after_r2SCAN": {"cell_angstrom": [10.5, 10.5, 29.0], "elements": "O O Si O O O O Si Si O O Si O O O Si O O Si Si Si O O Si O O O Si O O Si Si O O O O O Si Si O O O Si Si O O Si O O Si O O O O O O O O O Si O Si Si O O O O Si Si O O Si Hf O O O Hf Hf O O O Hf O Hf O Hf Hf O O Hf Hf O O O O Hf O O O O Hf Hf O Hf Hf O O O O O O O O O Hf Hf Hf Hf O O O O O Hf O O Hf O O O O Hf O O O Hf Hf O O O Hf O O O O Sr O Sr O Zr O O O Sr O Sr O Sr O Sr O Zr", "tags": "100010111010110001101101111100110011101101010001000101011110010100001000112212121111212222222122211212122112112211121222122111111112122211221221111111111111111111", "positions_angstrom": [[10.007, 1.545, 11.608], [0.514, 7.755, 8.187], [7.578, 5.099, 6.225], [5.448, 2.96, 7.58], [10.338, 9.636, 10.73], [6.96, 9.418, 6.008], [8.017, 5.358, 11.504], [8.483, 1.41, 12.315], [2.676, 0.505, 9.634], [1.35, 4.02, 5.641], [2.354, 8.099, 14.454], [0.034, 3.964, 6.625], [1.281, 1.306, 9.874], [3.842, 7.899, 10.656], [3.249, 5.728, 5.871], [6.077, 6.374, 8.479], [7.47, 6.648, 5.652], [9.881, 6.096, 9.904], [10.289, 0.678, 10.25], [3.808, 7.034, 6.635], [5.019, 3.142, 11.138], [5.924, 2.063, 10.335], [5.039, 7.69, 5.807], [0.123, 8.571, 11.925], [9.342, 4.774, 15.17], [7.845, 0.683, 10.937], [4.25, 3.89, 9.885], [6.452, 5.803, 11.483], [6.71, 7.757, 7.912], [0.316, 5.029, 7.817], [6.507, 0.589, 9.998], [0.786, 8.538, 14.769], [4.504, 6.445, 8.009], [2.979, 3.756, 7.712], [9.779, 1.987, 15.157], [3.171, 10.438, 11.055], [10.432, 4.916, 12.282], [4.164, 3.02, 8.536], [9.498, 5.943, 11.467], [0.628, 9.57, 15.997], [4.05, 3.232, 5.388], [1.983, 6.11, 9.634], [5.555, 2.891, 5.973], [3.765, 8.98, 14.502], [9.461, 0.794, 8.819], [3.743, 1.508, 8.945], [9.966, 0.881, 7.29], [5.655, 9.851, 10.644], [0.534, 10.145, 6.977], [2.902, 4.169, 6.121], [2.411, 9.718, 8.717], [6.068, 6.275, 10.03], [6.595, 4.036, 5.461], [5.846, 4.315, 11.853], [0.008, 2.388, 7.013], [4.456, 9.164, 12.959], [6.196, 6.79, 12.655], [1.454, 7.798, 11.543], [9.409, 7.484, 12.045], [0.559, 6.25, 8.828], [9.084, 4.483, 6.06], [4.286, 9.286, 11.348], [1.488, 8.949, 7.631], [3.039, 5.699, 12.022], [8.576, 0.774, 6.48], [6.12, 1.372, 5.798], [6.996, 5.216, 7.761], [7.029, 0.372, 6.734], [2.649, 6.828, 11.008], [2.605, 8.134, 6.745], [6.599, 0.377, 8.359], [6.583, 7.89, 6.288], [3.557, 0.634, 19.17], [2.8, 9.26, 19.676], [6.311, 5.879, 23.348], [1.392, 0.631, 21.542], [3.764, 4.108, 18.839], [2.503, 9.378, 21.823], [7.189, 5.272, 17.164], [9.169, 4.13, 21.343], [6.257, 2.533, 15.022], [10.159, 3.544, 13.949], [7.633, 2.804, 17.154], [0.673, 4.127, 19.152], [3.869, 2.381, 23.312], [9.318, 0.823, 19.253], [-0.084, 0.628, 22.929], [3.922, 0.632, 21.348], [9.117, 2.381, 23.303], [2.506, 2.381, 21.832], [7.753, 5.879, 21.82], [9.116, 5.884, 23.299], [6.312, 9.374, 23.348], [2.786, 2.472, 19.699], [1.06, 2.379, 23.356], [5.168, 0.626, 22.932], [3.919, 4.128, 21.348], [6.731, 10.173, 15.86], [8.005, 2.313, 19.767], [6.638, 4.127, 21.541], [5.93, 6.855, 16.585], [5.166, 7.626, 22.926], [9.642, 4.785, 18.168], [5.167, 4.127, 22.933], [7.755, 2.378, 21.825], [7.556, 6.942, 15.242], [0.163, 2.244, 18.862], [1.389, 4.129, 21.542], [5.733, 3.755, 18.836], [0.062, 7.147, 15.159], [9.166, 7.628, 21.336], [6.639, 0.628, 21.538], [7.902, 6.02, 19.739], [2.537, 5.676, 19.73], [5.816, 3.637, 16.666], [-0.086, 4.129, 22.931], [9.104, 6.35, 16.406], [2.503, 5.881, 21.826], [1.059, 5.882, 23.35], [9.171, 0.633, 21.341], [1.615, 3.418, 14.254], [3.917, 7.626, 21.342], [6.312, 2.375, 23.352], [1.198, 9.073, 17.854], [5.337, 0.541, 18.469], [7.737, 7.845, 17.559], [6.711, 9.78, 17.806], [5.29, 8.262, 18.085], [8.518, 0.384, 17.497], [3.944, 2.506, 12.094], [2.216, 0.322, 17.789], [-0.086, 7.628, 22.923], [10.35, 9.518, 19.291], [1.386, 7.629, 21.531], [3.869, 9.377, 23.298], [7.753, 9.378, 21.818], [7.756, 4.124, 18.862], [8.393, 2.918, 12.891], [6.637, 7.628, 21.53], [1.061, 9.376, 23.348], [8.9, 7.812, 19.229], [9.118, 9.38, 23.293], [3.867, 5.882, 23.303], [2.487, 7.618, 17.528], [4.812, 7.994, 15.265], [1.951, 3.746, 11.444], [3.967, 2.973, 17.044], [6.999, 8.748, 13.733], [3.456, 10.427, 15.035], [7.903, 1.364, 15.647], [1.862, 4.248, 17.667], [0.229, 9.242, 13.393], [10.283, 7.355, 17.883], [7.08, 4.815, 14.008], [7.787, 9.511, 19.669], [1.314, 2.007, 16.474], [5.175, 5.188, 15.489], [3.938, 2.058, 14.384], [4.484, 5.837, 17.915], [2.673, 5.763, 15.57], [8.091, 0.453, 13.538], [3.72, 7.407, 19.035]]}, "run_times": ["melt and quench of 2 cells with the learned potential PET-MAD, 64 runs (162 atoms): 3,407 to 6,170 s each on 4 vCPUs (AMD EPYC).", "r²SCAN relaxation, 128 runs (162 atoms): 111 to 1,262 s each on 16 vCPUs (AMD EPYC, Intel Xeon).", "HSE06 single point, 4 runs (162 atoms): 439 to 702 s each on 16 vCPUs (AMD EPYC)."]}